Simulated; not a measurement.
{"formula": "CdZnSe2", "space_group": "Pmn2_1", "property": "large polarons", "method": {"name": "r²SCAN+rVV10, by Fröhlich's model and Feynman's solution of it, from the band masses, the Born charges and the vibrations at Γ, with the response to a field in r²SCAN", "program": "dft", "known_error": "In our tests on six simple semiconductors and halides, the electrons' coupling lay within 20% of the value that follows from measurements in five (listed by Devreese, arXiv:cond-mat/0004497) and was half of it in CuCl (whose measured phonon we took from memory), and holes, edges of d or f bands and compounds of Pb, Bi or Po weren't tested."}, "notes": ["Spin–orbit coupling is left out. Where an edge is made of the levels of Se, other than s levels, it can change that carrier's mass severalfold, and the other values change with the mass.", "Masses are in electron masses, at the polar phonons' energy from each band edge, and α is the Fröhlich coupling. The model leaves out short-range forces, which can trap a carrier whatever its α.", "The remaining notes are on the crystal's structure and ground state.", "The gap in r²SCAN+rVV10 is typically 20 to 30% too narrow, by our tests."], "caution": "Some of these results are doubtful; see the notes after them.", "values": {"electron_frohlich_coupling": 0.389, "electron_polaron_binding_meV": 11, "electron_polaron_mass_m_e": 0.12, "hole_frohlich_coupling": 0.912, "hole_polaron_binding_meV": 25, "hole_polaron_mass_m_e": 0.63, "mean_longitudinal_polar_phonon_meV": 27}, "structure": {"cell": {"a": 4.119, "b": 7.26, "c": 6.751}, "sites": [["Cd", "2a", 0, 0.0935, 0], ["Zn", "2a", 0, 0.4228, 0.4973], ["Se", "2a", 0, 0.1042, 0.6106], ["Se", "2a", 0, 0.4351, 0.1325]], "relaxed_in": "r²SCAN+rVV10", "starting_structure": "a calculated one from the Alexandria database"}, "ground_state": {"method": "r²SCAN+rVV10", "program": "dft", "energy_above_hull_meV_per_atom": 17, "magnetic_order": "none"}, "notes_on_the_results": {"notes": ["ε∞ is 6.39 and ε₀ is 9.56, and 1/ε∞ − 1/ε₀, as a mean over directions, is 0.0520. The longitudinal polar modes that screen most lie at about 28 meV.", "Electrons, at Γ: the conductivity mass is 0.11, and α uses ⟨√m⟩² = 0.11. Summed over the polar modes, α is 0.39, and with a mean phonon of 27 meV the length √(ħ/2mω) is 35.2 Å. The polaron is bound by 10.7 meV, and its mass is 0.12.", "Holes, at Γ: the conductivity mass is 0.49, and α uses ⟨√m⟩² = 0.62. Summed over the polar modes, α is 0.91, and with a mean phonon of 28 meV the length √(ħ/2mω) is 14.9 Å. The polaron is bound by 25.5 meV, and its mass is 0.63. With the band's anisotropy, the coupling adds to the polaron's mass, to first order, as α = 1.42 would in a round band. By direction and band, the masses run from about 0.12 to 1.7 or more, so one mass stands for them only roughly.", "Each band within 0.12 eV of an edge is calculated out to 0.4 Å⁻¹ from it, and interpolated smoothly between the calculated directions. The conductivity mass is from the carriers' mean squared speed in those bands, by Boltzmann's weights. Their kT is set to two fifths of the phonons' energy, so that a parabolic band's current would be carried at that energy.", "For the coupling and the range of masses, a band is taken as a parabola in each direction, which understates α and the polaron's mass where it flattens further out. Where it doesn't reach the phonons' energy, the parabola is fitted where it comes nearest to that, and is rough. In the coupling, a split-off band counts by its Boltzmann factor at 300 K, or is left out if it's over 0.04 eV away and flat in some direction. A polaron's mass is the conductivity mass times the factor that Feynman's whole solution gives for the ellipsoid that best fits its band.", "With so narrow a calculated gap, ε∞ and a light band's mass can be far off, and the polarons' values with them.", "The remaining notes are on the crystal's structure and ground state.", "Another structure of this formula, one built by analogy in space group I-42d, lies 13 meV per atom below the crystal."]}, "run_times": {"this_property": ["r²SCAN+rVV10 finite-difference Γ-point phonons with their ground state (8 atoms, 128 k-points): 82 s on 16 vCPUs (AMD EPYC).", "r²SCAN DFPT permittivity and Born charges with their ground state (8 atoms, 128 k-points, further k-points of its own for the field's response): 1.7 min on 16 vCPUs (AMD EPYC).", "r²SCAN+rVV10 single point with band energies (8 atoms, 54 k-points, bands at 56 k-points): 21 s on 4 vCPUs (AMD EPYC).", "Together these used 51 vCPU-minutes."]}}